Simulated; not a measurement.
{"formula": "LiNpF5", "space_group": "C2/c", "property": "effective masses", "method": {"name": "r²SCAN without spin–orbit coupling or phonons, as the bare bands' conductivity masses, averaged over each edge's carriers at 300 K", "program": "The DFT code and BoltzTraP2 26.3.1"}, "notes": ["A carrier's mass is the harmonic mean over directions.", "The distance to the next band is the least at one k-point, among the states within 0.1 eV of the edge.", "The moments are held in their order, which a real crystal may have lost at 300 K. Another order, even of nearly the same energy, can halve or double a heavy mass.", "Values are capped at 50 mₑ. A heavier mass is only rough, and the interpolation's noise can make it far too light.", "In reality an actinide's 5f bands are much changed by spin–orbit coupling and by correlation, which are left out, so the figures for any edge that is made of them are only a rough guide.", "Coordinates of k are in the reciprocal axes of the conventional cell.", "The remaining notes are on the crystal's structure and ground state.", "A partly filled 5f shell has several states in r²SCAN, and a calculation can end in one that is up to 0.1 eV per atom above the lowest, with another gap and another ranking of the magnetic orders.", "The ground state's moments on neptunium are the spins alone, without the orbital moments that spin–orbit coupling brings. The real moments on neptunium, and their order, may be quite different, or they may vanish.", "r²SCAN puts the filled 5f levels of neptunium too high and the empty ones too low, so the real gap may be much wider than r²SCAN's, as it was by 1.5 to 2 eV in our tests of three dioxides.", "With spin–orbit coupling a gap in r²SCAN is usually too narrow, so it needn't be nearer the real one than the gap without.", "r²SCAN can choose the wrong magnetic order, or give one to a crystal that really has none."], "caution": "Some of these results are doubtful; see the notes after them.", "values": {"electron_mass_mₑ": "over 50", "electron_masses_by_direction_mₑ": {"at 3° from the normal to the bc plane": "over 50", "along b": "over 50", "at 3° from c": "over 50"}, "electron_density_of_states_mass_mₑ": 46, "effective_density_of_conduction_states_at_300_K_per_cm3": 7.9e+21, "conduction_bottom_at": "zone-boundary point k = (0.5, 0.5, −0.5)", "distance_to_the_next_conduction_band_of_its_spin_eV": 0.02, "hole_mass_mₑ": "over 50", "hole_masses_by_direction_mₑ": {"along b": "over 50", "along a": "over 50", "normal to the ab plane": "over 50"}, "hole_density_of_states_mass_mₑ": 44, "effective_density_of_valence_states_at_300_K_per_cm3": 7.3e+21, "valence_top_at": "zone-boundary point k = (0, 0, 0.5)", "distance_to_the_next_valence_band_of_its_spin_eV": 0.16}, "structure": {"cell": {"a": 8.798, "b": 7.229, "c": 8.527, "beta": 119.71}, "sites": [["Li", "4e", 0, 0.1835, 0.25], ["Np", "4c", 0.25, 0.25, 0], ["F", "4e", 0, 0.6648, 0.25], ["F", "8f", 0.1279, 0.2978, 0.1593], ["F", "8f", 0.1484, 0.0246, 0.438]], "relaxed_in": "r²SCAN", "starting_structure": "a calculated one from the Alexandria database"}, "ground_state": {"method": "r²SCAN", "program": "dft", "energy_above_hull_meV_per_atom": 88, "magnetic_order": "antiferromagnetic"}, "notes_on_the_results": {"notes": ["Electrons, whose edge lies at the zone-boundary point k = (0.5, 0.5, −0.5): 640 mₑ at 3° from the normal to the bc plane, 1400 along b and 2000 at 3° from c, with a harmonic mean of 1100. Their density-of-states mass, with all bands and valleys, is 46.3 mₑ. At the edge's own wavevector, the next band of its spin lies 0.05 eV higher. Among the states within 0.1 eV of the edge, that vertical distance falls to about 0.02 eV.", "The valence band comes within 0.02 eV of its top at the zone-boundary point k = (0.5, 0.5, −0.5) too.", "Holes, whose edge lies at the zone-boundary point k = (0, 0, 0.5): 760 mₑ along b, 5000 along a and 14000 normal to the ab plane, with a harmonic mean of 1900. Their band comes within 0.02 eV of that edge at the zone-boundary point k = (0.5, 0.5, −0.5), where the gap counts as direct. Their density-of-states mass, with all bands and valleys, is 43.7 mₑ. At the edge's own wavevector, the next band of its spin lies 0.17 eV lower. Among the states within 0.1 eV of the edge, that vertical distance falls to about 0.16 eV.", "The gap of these bands, 1.97 eV, is well under HSE06's, 4.15, so their edges may be other states than the real ones, or have other shapes.", "The remaining notes are on the crystal's structure and ground state.", "The crystal lies 88 meV per atom above another structure of this formula, one from OQMD in space group I4_1/a."], "on_the_method": {"known_error": "We have no test on magnets or on bands as narrow as its electrons' and holes', whose masses depend strongly on the functional, and whose real carriers often hop as small polarons."}}, "run_times": {"this_property": ["r²SCAN single point with band energies, 5 runs (14 atoms, 175 k-points, spin-polarised): from 2.0 min (bands at 121 k-points) to 4.0 min (bands at 1 k-point) on 16 vCPUs (Intel Xeon), summing to 13 min.", "BoltzTraP2, band interpolation and Boltzmann transport (14 atoms, 16 bands, 121 irreducible k-points): 8 s on 4 vCPUs (AMD EPYC).", "Together these used 3.6 vCPU-hours."]}}